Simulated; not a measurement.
{"property": "hyperfine couplings of a paramagnetic defect, as ESR and ENDOR would see them", "host": "wurtzite AlN", "formula": "AlN", "defect": "Ga on a site of Al next to a vacancy of Al", "symbol": "Ga_Al–v_Al", "charge": -1, "spin_S": "1", "method": "Every coupling is calculated by DFT, and not measured, in the plane-wave PAW program VASP 6.6.1 (a patched build), with the tensors as in Szász, Hornos, Marsman and Gali (Phys. Rev. B 88, 075202). Each is under its method's name: the screened hybrid HSE06; DD-PBE0, an unscreened hybrid with a share of 1/ε∞ = 0.236 of exact exchange (with ε∞ from r²SCAN in our DFT code); the meta-GGA r²SCAN; or the GGA PBEsol. With less exact exchange a trapped carrier tends to spread further. The cell has 160 sites, on r²SCAN's lattice from our DFT code, with the Γ point alone, a cutoff of 405 eV and the PAW files Al_GW, Ga_d_GW and N. The starting structure and the spin came from an earlier search over sites, shapes and spins, in r²SCAN and HSE06 in our DFT code. HSE06 relaxed it at that spin, aiming at forces under 0.05 eV/Å. Each method was then made self-consistent at that one structure and spin, from HSE06's orbitals. To show the one k-point's error, which is probably smaller in the hybrids, PBEsol was also run on a 2×2×2 Monkhorst–Pack mesh. The contact term includes VASP's perturbative term for the core's polarisation at N, which VASP finds with a GGA's potential in every method. It leaves out the frozen core's polarisation at Al and Ga. No zero-field splitting is given, since this method can't give one for spins on heavier atoms or on separate anions. The calculation is scalar-relativistic, with no spin–orbit coupling, and so has no g shift and no orbital term. It has no vibrations either. Nuclear spins, moments and abundances are from EasySpin's table, after Stone (IAEA INDC(NDS)-0658 and 0650).", "lab_check": "For nuclei other than transition-metal guests' own, the method passed its check against 73 measured couplings of 45 centres: HSE06's median error in a coupling's size was 7%, with 65 within 30%. DD-PBE0's was 7%, r²SCAN's 10% and PBEsol's 19%. HSE06's median error in 16 measured quadrupole couplings' sizes was 8%, and 58 of 71 centres had the point group of their source's model. Signs weren't checked, and many of the measured values were read from abstracts or from others' tables. Another 8 measured centres have no finished calculation.", "known_error": "In tests in HSE06 on a few centres, the largest coupling of the atom with the most spin changed by up to 7% in a cell twice as large (5 centres, in SiC, AlN, Si₃N₄ and HfO₂), by up to 3% with a higher cutoff and finer grids (9 centres), and by under 1% when relaxed further (10). In the first two of those tests, weaker couplings changed by up to 11% and 6%. All of those were at the Γ point. For five more centres in smaller cells of InGaZnO₄, In₂O₃ and ZnO, three of them at a mean-value point, the higher cutoff and finer grids changed none by over 4%. In narrower gaps the spin reaches further, and the errors are larger: for Se⁺ in Si, in PBEsol, 512 sites on a mesh changed the nearest Si's coupling by about 20%, and a weaker one by over a factor of two. Each PAW file was tested on a few small radicals or free ions, against all-electron X2C in PySCF in the same functional, with the coupling's operator by our own code. Each isotope below has VASP's error in a for the worst test with s-like spin, and for the worst with pure p or d spin, whose a comes from polarisation alone, where there was such a test. Those errors are percentages of the all-electron HSE06 value, and a positive one lies on the side away from zero. With p or d spin, much of r²SCAN's and PBEsol's difference from HSE06 in a is this error in the core's treatment, so b and the atoms' spins compare the functionals more fairly. The field gradients weren't tested in that way. Quadrupole couplings of B, Zn, Ga, Ge and In may be somewhat off. Searching 61 defects again, with three times the random moves, found a lower state at 7 of their 183 stable charges (4%).", "definitions": "Couplings are for H = S·A·I, with the state's whole spin S, and include the sign of the isotope's magnetic moment. The isotropic part a is the contact term. The axial part b is half of the dipolar principal value of largest size, so an axial tensor has a + 2b along its axis and a − b across it. At g = 2, 28.0 MHz splits a line by 1 mT. Vzz is the electric field gradient's principal value of largest size, and η is |Vxx − Vyy|/|Vzz|. In the methods other than HSE06, b and Vzz are from the principal values whose axes lie nearest to HSE06's. An atom's spin is the net spin, in electrons, of all the space that is nearer to it than to any other atom, so a vacancy's is shared among its neighbours. The parts by angular momentum are those within its PAW sphere, which misses much of a diffuse orbital and can take in some of a neighbour's. Places are in Å from the defect's middle. They and the axes are in the Cartesian frame of the primitive cell below. A small v is a vacancy.", "notes": ["The quadrupole coupling of Al may be somewhat too small, through its PAW file."], "structure_in_HSE06": {"in_words": "One Ga lies on a 4-fold site of Al, with 4 N at 1.91 to 1.95 Å. A 4-fold site of Al is empty, 3.07 Å from the Ga.", "atoms_as_element_x_y_z_spin": ["Ga -0.76 0.44 -1.25 0.00", "N 0.81 -0.47 -1.85 0.01", "N -1.00 0.57 0.65 0.81", "N -0.78 2.29 -1.85 0.01", "N -2.38 -0.47 -1.85 0.01", "N 2.45 0.53 0.62 0.07", "N 0.74 -0.46 3.38 0.09", "N 0.76 -2.49 0.58 0.81"]}, "spin_on_all_atoms_by_element": {"HSE06": {"Al": 0.01, "Ga": 0.0, "N": 1.99}, "DD-PBE0": {"Al": 0.01, "Ga": 0.0, "N": 1.99}, "r²SCAN": {"Al": 0.0, "Ga": 0.0, "N": 2.0}, "PBEsol": {"Al": 0.04, "Ga": 0.0, "N": 1.96}, "PBEsol on the mesh": {"Al": 0.04, "Ga": 0.0, "N": 1.95}}, "isotopes": {"⁶⁹Ga": {"I": "3/2", "γ/2π_MHz/T": 10.248, "Q_barn": 0.171, "natural_abundance_percent": 60.108, "tests_on_radicals": {"with s-like spin": {"all_electron_a_in_HSE06_MHz": 1783, "VASP's_error_percent": {"HSE06": -1, "r²SCAN": -3, "PBEsol": 0}}, "with pure p spin": {"all_electron_a_in_HSE06_MHz": -310, "VASP's_error_percent": {"HSE06": 22, "r²SCAN": 31, "PBEsol": 5}}, "VASP's_error_in_b_in_HSE06_percent": -2}}, "¹⁴N": {"I": "1", "γ/2π_MHz/T": 3.078, "Q_barn": 0.02044, "natural_abundance_percent": 99.632, "tests_on_radicals": {"with s-like spin": {"all_electron_a_in_HSE06_MHz": 127, "VASP's_error_percent": {"HSE06": 2, "r²SCAN": 13, "PBEsol": 5}}, "with pure p spin": {"all_electron_a_in_HSE06_MHz": 26.2, "VASP's_error_percent": {"HSE06": 6, "r²SCAN": 67, "PBEsol": 22}}, "VASP's_error_in_b_in_HSE06_percent": 3}}, "²⁷Al": {"I": "5/2", "γ/2π_MHz/T": 11.103, "Q_barn": 0.1466, "natural_abundance_percent": 100.0, "tests_on_radicals": {"with s-like spin": {"all_electron_a_in_HSE06_MHz": 640, "VASP's_error_percent": {"HSE06": -1, "r²SCAN": -5, "PBEsol": 0}}, "with pure p spin": {"all_electron_a_in_HSE06_MHz": -118, "VASP's_error_percent": {"HSE06": 4, "r²SCAN": 11, "PBEsol": -4}}, "VASP's_error_in_b_in_HSE06_percent": 0}}}, "about_the_shells": "No symmetry was imposed on the runs. The approximate point group has those of the crystal's operations that keep the nearby atoms within 0.07 Å (0.2 Å in a flexible network, if its bonds match), and the main spins and their couplings within 15%, in HSE06 or on a mesh if one was run. Spins and tensors are averaged over it, since the supercell and its k-point often have less symmetry than the defect. Where they split like nuclei by more than that, the group found is too low. A shell is the nuclei of one element that lie about as far from the defect's middle and whose principal values match within about 5% of the largest, by symmetry or by chance. Its values are their mean, and its place, neighbours and axis are those of one of them. Only the defect's own atoms, those with the most spin and the most strongly coupled are given, and none that lies nearly as close to the defect's image in the next cell. The values are for one frozen structure, whose spin can be gathered on fewer atoms than ESR finds. A real centre that hops or tunnels between like distortions shows their average, and one on another of the host's sites may differ.", "approximate_point_group": "C1", "shells": [{"nucleus": "⁶⁹Ga", "count": 1, "role": "the defect's own", "place_Å": "-0.76 0.44 -1.25", "from_the_nearest_atom_with_the_most_spin_Å": 3.78, "neighbours": "4 N at 1.91 to 1.95 Å", "spin_on_each_atom": {"HSE06": -0.002, "DD-PBE0": -0.002, "r²SCAN": -0.004, "PBEsol": 0.0, "PBEsol on the mesh": 0.001}, "spin_in_its_sphere_in_HSE06": {"s": -0.005, "p": -0.01, "d": 0.01}, "isotropic_a_MHz": {"HSE06": -45.3, "DD-PBE0": -44.8, "r²SCAN": -45.8, "PBEsol": -36.6, "PBEsol on the mesh": -36.0}, "axial_b_MHz": {"HSE06": 1.69, "DD-PBE0": 1.69, "r²SCAN": 1.63, "PBEsol": 1.58, "PBEsol on the mesh": 1.66}, "principal_values_in_HSE06_MHz": [-47.6, -46.4, -42.0], "axis_of_b_in_HSE06": "0.71 -0.42 -0.57", "quadrupole_coupling_eQVzz/h_MHz": {"HSE06": -11.0, "DD-PBE0": -11.0, "r²SCAN": -10.6, "PBEsol": -10.8, "PBEsol on the mesh": -10.7}, "η_in_HSE06": 0.69}, {"nucleus": "¹⁴N", "count": 1, "place_Å": "-1.00 0.57 0.65", "from_the_nearest_atom_with_the_most_spin_Å": 3.53, "neighbours": "2 Al at 1.86 Å and 1 Ga at 1.92 Å", "spin_on_each_atom": {"HSE06": 0.805, "DD-PBE0": 0.802, "r²SCAN": 0.752, "PBEsol": 0.638, "PBEsol on the mesh": 0.634}, "spin_in_its_sphere_in_HSE06": {"s": 0.022, "p": 0.512}, "isotropic_a_MHz": {"HSE06": 16.7, "DD-PBE0": 16.4, "r²SCAN": 26.9, "PBEsol": 11.2, "PBEsol on the mesh": 11.1}, "core's_part_of_a_in_HSE06_MHz": -18.4, "axial_b_MHz": {"HSE06": 18.4, "DD-PBE0": 18.3, "r²SCAN": 17.5, "PBEsol": 14.4, "PBEsol on the mesh": 14.3}, "principal_values_in_HSE06_MHz": [53.4, -1.82, -1.53], "axis_of_b_in_HSE06": "0.83 -0.45 0.33", "quadrupole_coupling_eQVzz/h_MHz": {"HSE06": 4.91, "DD-PBE0": 4.89, "r²SCAN": 4.49, "PBEsol": 3.53, "PBEsol on the mesh": 3.52}, "η_in_HSE06": 0.29}, {"nucleus": "¹⁴N", "count": 1, "role": "the one with the most spin in HSE06", "place_Å": "0.76 -2.49 0.58", "neighbours": "3 Al at 1.87 to 1.89 Å", "spin_on_each_atom": {"HSE06": 0.812, "DD-PBE0": 0.809, "r²SCAN": 0.76, "PBEsol": 0.644, "PBEsol on the mesh": 0.648}, "spin_in_its_sphere_in_HSE06": {"s": 0.021, "p": 0.51}, "isotropic_a_MHz": {"HSE06": 14.9, "DD-PBE0": 14.7, "r²SCAN": 25.2, "PBEsol": 10.3, "PBEsol on the mesh": 10.5}, "core's_part_of_a_in_HSE06_MHz": -18.2, "axial_b_MHz": {"HSE06": 18.4, "DD-PBE0": 18.3, "r²SCAN": 17.5, "PBEsol": 14.4, "PBEsol on the mesh": 14.5}, "principal_values_in_HSE06_MHz": [51.7, -3.52, -3.37], "axis_of_b_in_HSE06": "0.01 0.94 0.33", "quadrupole_coupling_eQVzz/h_MHz": {"HSE06": 5.4, "DD-PBE0": 5.39, "r²SCAN": 5.03, "PBEsol": 4.1, "PBEsol on the mesh": 4.11}, "η_in_HSE06": 0.04}, {"nucleus": "²⁷Al", "count": 2, "place_Å": "-2.38 -0.48 1.31", "from_the_nearest_atom_with_the_most_spin_Å": 3.8, "neighbours": "4 N at 1.86 to 1.89 Å", "spin_on_each_atom": {"HSE06": 0.001, "DD-PBE0": 0.001, "r²SCAN": -0.002, "PBEsol": 0.002, "PBEsol on the mesh": 0.002}, "spin_in_its_sphere_in_HSE06": {"s": -0.003, "p": -0.005, "d": 0.004}, "isotropic_a_MHz": {"HSE06": -14.2, "DD-PBE0": -14.1, "r²SCAN": -14.1, "PBEsol": -10.9, "PBEsol on the mesh": -10.5}, "axial_b_MHz": {"HSE06": 0.64, "DD-PBE0": 0.64, "r²SCAN": 0.51, "PBEsol": 0.55, "PBEsol on the mesh": 0.52}, "principal_values_in_HSE06_MHz": [-14.9, -14.7, -12.9], "axis_of_b_in_HSE06": "0.59 0.68 -0.44", "quadrupole_coupling_eQVzz/h_MHz": {"HSE06": 3.01, "DD-PBE0": 3.01, "r²SCAN": 2.84, "PBEsol": 2.9, "PBEsol on the mesh": 2.88}, "η_in_HSE06": 0.78}, {"nucleus": "²⁷Al", "count": 1, "place_Å": "2.36 -3.13 1.28", "from_the_nearest_atom_with_the_most_spin_Å": 1.87, "neighbours": "4 N at 1.87 to 1.90 Å", "spin_on_each_atom": {"HSE06": 0.0, "DD-PBE0": 0.0, "r²SCAN": -0.002, "PBEsol": 0.002, "PBEsol on the mesh": 0.002}, "spin_in_its_sphere_in_HSE06": {"s": -0.003, "p": -0.005, "d": 0.004}, "isotropic_a_MHz": {"HSE06": -14.2, "DD-PBE0": -14.1, "r²SCAN": -14.1, "PBEsol": -11.0, "PBEsol on the mesh": -10.8}, "axial_b_MHz": {"HSE06": 0.55, "DD-PBE0": 0.55, "r²SCAN": 0.44, "PBEsol": 0.49, "PBEsol on the mesh": 0.47}, "principal_values_in_HSE06_MHz": [-14.9, -14.7, -13.1], "axis_of_b_in_HSE06": "0.88 -0.12 0.46", "quadrupole_coupling_eQVzz/h_MHz": {"HSE06": 3.82, "DD-PBE0": 3.82, "r²SCAN": 3.62, "PBEsol": 3.64, "PBEsol on the mesh": 3.6}, "η_in_HSE06": 0.73}, {"nucleus": "²⁷Al", "count": 1, "place_Å": "-0.83 -3.15 1.29", "from_the_nearest_atom_with_the_most_spin_Å": 1.87, "neighbours": "4 N at 1.87 to 1.89 Å", "spin_on_each_atom": {"HSE06": 0.001, "DD-PBE0": 0.001, "r²SCAN": -0.002, "PBEsol": 0.001, "PBEsol on the mesh": 0.002}, "spin_in_its_sphere_in_HSE06": {"s": -0.003, "p": -0.005, "d": 0.004}, "isotropic_a_MHz": {"HSE06": -14.0, "DD-PBE0": -13.9, "r²SCAN": -14.0, "PBEsol": -11.0, "PBEsol on the mesh": -10.9}, "axial_b_MHz": {"HSE06": 0.58, "DD-PBE0": 0.58, "r²SCAN": 0.44, "PBEsol": 0.43, "PBEsol on the mesh": 0.46}, "principal_values_in_HSE06_MHz": [-14.8, -14.5, -12.9], "axis_of_b_in_HSE06": "0.86 0.10 -0.50", "quadrupole_coupling_eQVzz/h_MHz": {"HSE06": 3.09, "DD-PBE0": 3.09, "r²SCAN": 2.94, "PBEsol": 3.04, "PBEsol on the mesh": 2.97}, "η_in_HSE06": 0.68}, {"nucleus": "²⁷Al", "count": 1, "place_Å": "0.78 -2.24 -1.29", "from_the_nearest_atom_with_the_most_spin_Å": 1.89, "neighbours": "4 N at 1.86 to 1.89 Å", "spin_on_each_atom": {"HSE06": 0.004, "DD-PBE0": 0.004, "r²SCAN": 0.001, "PBEsol": 0.005, "PBEsol on the mesh": 0.005}, "spin_in_its_sphere_in_HSE06": {"s": -0.003, "p": -0.004, "d": 0.005}, "isotropic_a_MHz": {"HSE06": -12.7, "DD-PBE0": -12.6, "r²SCAN": -12.8, "PBEsol": -9.87, "PBEsol on the mesh": -9.98}, "axial_b_MHz": {"HSE06": 0.67, "DD-PBE0": 0.67, "r²SCAN": 0.55, "PBEsol": 0.56, "PBEsol on the mesh": 0.53}, "principal_values_in_HSE06_MHz": [-13.6, -13.2, -11.4], "axis_of_b_in_HSE06": "-0.02 -0.53 0.85", "quadrupole_coupling_eQVzz/h_MHz": {"HSE06": 4.21, "DD-PBE0": 4.21, "r²SCAN": 3.86, "PBEsol": 3.61, "PBEsol on the mesh": 3.51}, "η_in_HSE06": 0.83}, {"nucleus": "¹⁴N", "count": 1, "place_Å": "0.74 -0.46 3.38", "from_the_nearest_atom_with_the_most_spin_Å": 3.45, "neighbours": "3 Al at 1.80 to 1.82 Å", "spin_on_each_atom": {"HSE06": 0.091, "DD-PBE0": 0.093, "r²SCAN": 0.13, "PBEsol": 0.186, "PBEsol on the mesh": 0.196}, "spin_in_its_sphere_in_HSE06": {"s": 0.004, "p": 0.065}, "isotropic_a_MHz": {"HSE06": 3.41, "DD-PBE0": 3.36, "r²SCAN": 5.03, "PBEsol": 3.21, "PBEsol on the mesh": 3.62}, "core's_part_of_a_in_HSE06_MHz": -2.32, "axial_b_MHz": {"HSE06": 2.24, "DD-PBE0": 2.27, "r²SCAN": 3.07, "PBEsol": 4.08, "PBEsol on the mesh": 4.31}, "principal_values_in_HSE06_MHz": [7.89, 1.36, 0.97], "axis_of_b_in_HSE06": "0.18 0.09 0.98", "quadrupole_coupling_eQVzz/h_MHz": {"HSE06": 0.34, "DD-PBE0": 0.35, "r²SCAN": 0.58, "PBEsol": 0.94, "PBEsol on the mesh": 0.98}, "η_in_HSE06": 0.75}], "agreement_between_methods": {"about": "Each is against HSE06. The overlap is 1 − Σ|s − s′|/Σ(|s| + |s′|) over all atoms, and is 1 where their spins are the same. The counts and the mean are over the shells above that have a principal value of 5 MHz or more in HSE06, and the mean is of the changes' sizes, in the principal value whose axis lies nearest to that of HSE06's largest. DD-PBE0 has nearly HSE06's share of exact exchange in this host, so their agreement is little test.", "DD-PBE0": {"overlap_of_the_atoms'_spins": 1.0, "shells_with_the_same_sign_of_a": "8 of 8", "same_strongest_shell": true, "mean_change_in_the_largest_principal_value_percent": 1}, "r²SCAN": {"overlap_of_the_atoms'_spins": 0.94, "shells_with_the_same_sign_of_a": "8 of 8", "same_strongest_shell": true, "mean_change_in_the_largest_principal_value_percent": 10}, "PBEsol": {"overlap_of_the_atoms'_spins": 0.83, "shells_with_the_same_sign_of_a": "8 of 8", "same_strongest_shell": true, "mean_change_in_the_largest_principal_value_percent": 25}}, "host_crystal": {"space_group": "P6_3mc", "primitive_cell_Å": ["3.1071 0.0000 0.0000", "-1.5536 2.6908 0.0000", "0.0000 0.0000 4.9789"], "supercell_matrix": [[-4, 0, 0], [1, -2, 2], [2, 5, 0]], "nearest_image_Å": 12.4}, "run_times": ["a rough start in PBEsol or PBEsol+U, an HSE06 relaxation, and the couplings in HSE06 and then in the three other methods, and in PBEsol on a mesh, in VASP (159 atoms): 2,471 s on 16 vCPUs (Intel Xeon)."]}